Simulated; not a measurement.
{"formula": "HfTi2Fe4As4", "space_group": "Pm", "property": "orbital make-up of the electronic states", "method": {"name": "r²SCAN, with Löwdin's projections of the states", "program": "our DFT code", "known_error": "In our tests on 61 crystals, our DFT code and VASP agreed within 0.05 eV on a centre and 1 point on a share nine times in ten, but another choice of orbitals often changes a share by 10 to 60% of itself, and typically moves a centre by 0.1 eV, or by 0.3 for an early metal's d and 0.7 for a metal's p."}, "notes": ["Our DFT code projects the states on free atoms' orbitals, made orthogonal by Löwdin's method, and our own script averages over energy, so counts and shares are approximate.", "A shell's centre is the mean energy of the middle 80% of its filled states, over all its element's atoms, and its marks are the means around their 10% and 90% points. Its count includes its share of the bonds, so a formally empty shell has one too.", "Energies are from the Fermi level, and states are counted down to −12 eV, or −17 for Hf 5d, Ti 3d, As 4s and As 4p. A shell may have gaps between its marks, so its centre is a mean and needn't be a level. Weight in a distant band can pull a mark far out, and the centre too.", "Densities of states are of both spins, and are converged to about 5%, except beside narrow peaks and in dips. Those at the Fermi level are averaged over about 0.1 eV, so beside a steep edge they take in its tail.", "The rest of the states lies in shells that aren't named, such as most elements' outer s, or in no orbital, as between the atoms. Most metals' empty p shells aren't projected on, so their neighbours' counts and shares take in part of that weight.", "These states are calculated without spin–orbit coupling, which would split Hf 5d.", "The remaining notes are on the crystal's structure and ground state.", "r²SCAN puts the magnetic metals Cr, Fe and Co too low in energy beside many of their compounds, so one that has been made can seem unstable, most of all where that element is among its competing phases.", "r²SCAN can give a metal moments that are too large, or that the real one lacks, and can choose the wrong order."], "values": {"filled_shells": {"Hf 5d": {"electrons_per_atom": 3.3, "centre_eV": -3.13, "lower_mark_eV": null, "upper_mark_eV": -0.7}, "Ti 3d": {"electrons_per_atom": 3.0, "centre_eV": -2.29, "lower_mark_eV": -6.1, "upper_mark_eV": -0.5}, "Fe 3d": {"electrons_per_atom": 6.8, "centre_eV": -2.84, "lower_mark_eV": -4.9, "upper_mark_eV": -1.0}, "As 4s": {"electrons_per_atom": 1.6, "centre_eV": -12.28, "lower_mark_eV": -13.2, "upper_mark_eV": -8.5}, "As 4p": {"electrons_per_atom": 3.9, "centre_eV": -4.41, "lower_mark_eV": -6.5, "upper_mark_eV": -1.7}}, "states_at_the_fermi_level_per_eV_per_atom": 0.4, "mean_states_per_eV_per_atom_in_ranges_from_the_fermi_level": {"−1.5 to 0 eV": 0.59, "−0.3 to 0 eV": 0.37, "0 to 0.3 eV": 0.51, "0 to 1.5 eV": 0.87}, "shares_at_the_fermi_level_percent": {"Fe 3d": 47, "Ti 3d": 30, "Hf 5d": 8, "As 4p": 8, "As 4s": 1, "the rest": 6}, "states_at_the_fermi_level_per_eV_per_atom_of_its_element": {"Hf 5d": 0.37, "Ti 3d": 0.67, "Fe 3d": 0.51, "As 4s": 0.008, "As 4p": 0.089}}, "structure": {"cell": {"a": 6.34, "b": 3.61, "c": 7.5, "beta": 90.59}, "sites": [["Hf", "1a", 0, 0, 0], ["Ti", "1b", 0.1043, 0.5, 0.3465], ["Ti", "1b", 0.5949, 0.5, 0.4972], ["Fe", "1a", 0.4145, 0, 0.2295], ["Fe", "1a", 0.9229, 0, 0.6251], ["Fe", "1b", 0.1603, 0.5, 0.7286], ["Fe", "1b", 0.6797, 0.5, 0.1211], ["As", "1a", 0.3088, 0, 0.5493], ["As", "1a", 0.8017, 0, 0.3189], ["As", "1b", 0.3134, 0.5, 0.0284], ["As", "1b", 0.7638, 0.5, 0.8044]], "relaxed_in": "r²SCAN", "starting_structure": "a calculated one from the Open Quantum Materials Database"}, "ground_state": {"method": "r²SCAN", "program": "our DFT code", "energy_above_hull_meV_per_atom": 49, "magnetic_order": "antiferromagnetic"}, "notes_on_the_results": {"notes": ["Part of Hf 5d lies far down, among the s bands, which pull its lower mark down to −8.6 eV, so that isn't given as a value.", "Within 1.5 eV of the Fermi level the density of states, per eV and atom and averaged over about 0.1 eV, is highest (1.16) at +1.00 eV. Within 1.5 eV of the Fermi level it is lowest (0.32) at −0.20 eV."]}, "run_times": {"this_property": ["Our DFT code, r²SCAN single point with density of states (22 atoms, 180 k-points, 990-point k-mesh for the density of states, spin-polarised): 6.4 min on 16 vCPUs (AMD EPYC)."]}}